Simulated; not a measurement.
{"formula": "Ca3Mn2Ge3O12", "space_group": "I4_1/a", "property": "magnetic ordering temperature, exchange couplings and magnons", "method": {"name": "r²SCAN+U (U = 1.7 eV on Mn) fit to collinear orders' energies, with a classical Monte Carlo", "program": "The DFT code and UppASD 6.0.2", "known_error": "On oxides and fluorides with a U it was mostly too low, and came within a quarter of the measured ordering temperature for 7 of 9 in our first test but only 1 of 11 in a second, where it gave 0.1 to 2 times the measured one, and it was far too high for a ferromagnetic iodide."}, "notes": ["The couplings are from the energies of collinear orders, with the relaxed crystal held. 11 runs were made, in cells of up to 80 atoms. The k-meshes have 16 points.", "The magnons are from linear spin-wave theory without anisotropy.", "The Curie–Weiss temperature is much rougher than an ordering temperature, and can have the wrong sign where couplings compete.", "A coupling's neighbours are the number of such pairs that an atom of its first site has, on average.", "With the same couplings, quantum spins S would have mean-field and Curie–Weiss temperatures (S + 1)/S times as large as these classical ones.", "With a U the couplings and magnons may still be too strong. Classical spins order too low, which can hide that in the temperature.", "An element's sites are numbered as they come in the structure.", "The remaining notes are on the crystal's structure and ground state.", "In our tests on oxides, the gap in r²SCAN with a U missed measured ones by 0.5 eV on average, and was about as often too wide as too narrow.", "r²SCAN+U can choose the wrong magnetic order, or give one to a crystal that really has none."], "structure": {"origin_choice": 2, "cell": {"a": 12.323, "c": 12.368}, "sites": [["Ca", "8e", 0, 0.25, 0.3722], ["Ca", "16f", 0.1251, 0.0027, 0.7503], ["Mn", "8c", 0, 0, 0], ["Mn", "8d", 0, 0, 0.5], ["Ge", "4a", 0, 0.25, 0.125], ["Ge", "4b", 0, 0.25, 0.625], ["Ge", "16f", 0.1251, 0.4962, 0.7583], ["O", "16f", 0.0321, 0.4459, 0.8564], ["O", "16f", 0.0357, 0.0501, 0.3377], ["O", "16f", 0.0482, 0.1492, 0.0358], ["O", "16f", 0.0521, 0.3467, 0.5326], ["O", "16f", 0.1438, 0.0373, 0.5455], ["O", "16f", 0.1623, 0.4696, 0.0599]], "relaxed_in": "r²SCAN+U (U = 1.7 eV on Mn)", "starting_structure": "a measured one from the Crystallography Open Database"}, "values": {"neel_temperature_K": 19, "mean_field_temperature_K": 29, "curie_weiss_temperature_K": 13, "model_keeps_the_order": true, "magnon_bandwidth_meV": 6.3, "fastest_magnon_speed_km_per_s": 0.95, "mean_spins_with_what_they_induce_μB": {"Mn1": 4.0, "Mn2": 4.0}, "chief_couplings": [{"pair": "Mn1–Mn1", "distance_Å": 5.34, "neighbours": 4, "spins": "opposed", "J_meV": -0.44}, {"pair": "Mn1–Mn1", "distance_Å": 6.16, "neighbours": 2, "spins": "parallel", "J_meV": 0.35}, {"pair": "Mn1–Mn2", "distance_Å": 5.34, "neighbours": 2, "spins": "parallel", "J_meV": 2.47}, {"pair": "Mn1–Mn2", "distance_Å": 5.34, "neighbours": 2, "spins": "parallel", "J_meV": 0.06}, {"pair": "Mn1–Mn2", "distance_Å": 6.16, "neighbours": 2, "spins": "opposed", "J_meV": -0.31}, {"pair": "Mn2–Mn2", "distance_Å": 5.34, "neighbours": 4, "spins": "opposed", "J_meV": -0.26}, {"pair": "Mn2–Mn2", "distance_Å": 6.16, "neighbours": 2, "spins": "parallel", "J_meV": -0.04}]}, "measured": ["Measured: Néel temperature 13 K."], "ground_state": {"method": "r²SCAN+U", "program": "dft", "energy_above_hull_meV_per_atom": 0, "magnetic_order": "antiferromagnetic"}, "notes_on_the_results": {"notes": ["They are fitted to E = −Σ J e·e over pairs of unit vectors, so a positive J favours parallel spins. There are 7 couplings, out to 6.2 Å, which take in those of longer bonds. The fit misses the energies by 0.00 meV per spin, where those energies span 6.5 meV per spin.", "All of one atom's couplings add up to: Mn1 +8.11, Mn2 +6.65 meV. In such a sum each counts as positive where it favours this order. In the model, parallel spins lie 2.0 meV per spin above this order, with the structure held.", "In the model this order is stable against every small turn, so no spiral, canting or other order lies lower."]}, "run_times": {"this_property": ["r²SCAN+U single point, 11 runs (80 atoms, 16 k-points, spin-polarised): 26 to 65 s each on 16 vCPUs, summing to 8.8 min.", "UppASD, classical Heisenberg Monte Carlo temperature scan with the model's ground state and spin waves (8 spins and 48 couplings per cell, supercells of some thousands of spins): 25 s on 16 vCPUs (AMD EPYC).", "Together these used 2.5 vCPU-hours."]}}